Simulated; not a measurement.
{"material": "amorphous Sb₄₃Ge₁₁Se₂₅Te₂₁", "family": "infrared chalcogenide glasses", "design": {"base": "Sb", "second": "Te", "second_percent": 21, "third": "Se", "third_percent": 25, "fourth": "Ge", "fourth_percent": 11}, "nominal_atomic_percent": {"Ge": 11.0, "Sb": 43.0, "Se": 25.0, "Te": 21.0}, "method": "One cell of this glass, which learned potentials quenched from the melt and DFT then relaxed. One cell's values scatter about the glass's. The melts were cooled under a load, which was chosen to bring six trial glasses near their measured densities. So fast a quench leaves more disorder than a real glass has, and the composition may really crystallise or unmix. VASP then calculated the cells in r²SCAN+rVV10 at one k-point, without spin. A learned potential proposes how the ions follow a strain or a field, and directions in which it slides are pinned. That can leave one cell's modulus a fifth too high. The moduli are Voigt's averages, an upper bound. Neighbours are counted within 0.4 Å of the sum of their covalent radii but not across four-membered rings, and their means are over the atoms. The mean bond length averages each kind of bond's median. The formation energy is from the elements' crystals and molecules, with no correction. The electrons' responses are plain r²SCAN's. The spectrum is of independent electrons on a finer mesh, with the empty bands raised by HSE06's shift. Tauc's line is fitted where α is 100,000 to 400,000 per cm. The index is at 1550 nm, from that spectrum alone. The index leaves out the defects' absorption, below the Tauc gap or under 0.25 eV in r²SCAN. A nearly gapless cell's index can be a fifth from the others'.", "check_against_measurements": {"summary": "Against measurements on chalcogenide films and glasses, this method's mean error, and its root-mean-square error in a change, were: density 3% low and 4% (32 cases, and 1 with no value); Young's modulus 14% low and 20% (32 cases); index 7% high and 11% (18 cases); dielectric constant κ 4% high and 24% (8 cases, and 2 with no value); Tauc gap 22% low and 29% (27 cases). Over amorphous materials of all sorts, they were 1% high and 2% for 50 bond lengths, and 1% high and 13% for 53 coordination numbers. Between like materials the Tauc gap did no better than predicting no change. There were too few cases to judge dielectric constant κ. No formation energy or thermal conductivity was compared.", "properties": {"density": {"bar": "met", "least_change_taken_as_resolved": "10%"}, "Young's modulus": {"bar": "missed, with an error in a change of 20%, against a bar of 13% and 44% for predicting no change", "least_change_taken_as_resolved": "22%"}, "refractive index": {"bar": "missed, with an error in a change of 11%, against a bar of 3.5% and 22% for predicting no change", "least_change_taken_as_resolved": "13%"}, "mean bond length": {"bar": "missed, with an error in a change of 2.7% among films, against a bar of 2% and 22% for predicting no change", "least_change_taken_as_resolved": "4%"}, "mean coordination number": {"bar": "missed, with an error in a change of 13% (15% among films), against a bar of 10% and 69% for predicting no change", "least_change_taken_as_resolved": "17%"}}, "failed": {"Tauc gap, between like materials": "an error in a change of 29%, against a bar of 9% and 24% for predicting no change"}}, "atoms_in_the_cell": {"Ge": 11, "Sb": 44, "Se": 25, "Te": 21}, "density_g_per_cm3": 5.586, "youngs_modulus_gpa": 25.331, "mean_coordination": 2.772, "mean_bond_length_angstrom": 2.742, "formation_energy_ev_per_atom": -0.03, "static_dielectric_constant": 32.532, "refractive_index": 4.638, "tauc_gap_ev": 0.663, "bulk_modulus_gpa": 20.381, "shear_modulus_gpa": 9.797, "electronic_dielectric_constant": 16.953, "hse06_gap_between_levels_at_gamma_ev": 0.815, "failures": [], "structure_from_the_learned_potential": {"cubic_cell_side_angstrom": 14.611, "positions_angstrom": {"Ge": [[9.018, 12.401, 2.679], [8.752, 1.113, 11.713], [6.409, 6.784, 12.13], [6.477, 5.808, 8.303], [3.636, 1.233, 1.417], [13.07, 7.028, 13.096], [3.406, 4.298, 8.781], [6.427, 12.167, 10.442], [8.092, 10.36, 11.046], [10.938, 11.047, 14.386], [3.441, 9.332, 3.948]], "Sb": [[0.29, 7.716, 1.957], [8.085, 2.28, 0.693], [13.48, 4.912, 10.409], [2.448, 10.441, 9.282], [12.743, 14.323, 12.008], [8.702, 8.073, 2.467], [5.974, 10.297, 5.07], [3.599, 5.806, 2.559], [1.047, 14.323, 8.278], [8.087, 4.744, 12.067], [10.957, 8.239, 8.246], [8.384, 13.945, 9.773], [0.671, 2.597, 3.311], [0.084, 3.614, 6.764], [4.765, 11.878, 8.383], [6.759, 14.23, 3.89], [3.63, 9.0, 11.468], [4.56, 10.912, 13.529], [3.491, 12.425, 1.945], [10.164, 0.657, 13.942], [11.769, 14.314, 2.045], [1.443, 8.742, 14.014], [7.415, 12.765, 6.314], [2.454, 6.707, 9.459], [13.354, 11.914, 6.753], [9.302, 4.871, 0.062], [13.47, 11.041, 2.621], [2.028, 14.368, 12.664], [5.353, 5.879, 5.822], [10.455, 3.712, 3.029], [3.816, 1.248, 10.983], [5.951, 8.016, 9.827], [7.255, 9.073, 13.266], [6.629, 2.355, 12.778], [5.365, 1.717, 5.36], [10.098, 5.307, 5.549], [5.049, 4.522, 0.361], [10.616, 12.093, 9.079], [8.68, 9.993, 8.479], [10.212, 2.966, 10.495], [3.649, 8.363, 7.452], [10.786, 0.916, 6.738], [3.901, 0.016, 8.371], [10.788, 9.161, 5.459]], "Se": [[7.307, 6.071, 1.648], [5.472, 14.542, 0.947], [1.779, 14.398, 1.749], [1.771, 11.016, 3.446], [13.446, 13.339, 3.862], [0.352, 5.717, 12.418], [1.964, 11.326, 14.091], [4.297, 6.195, 13.111], [0.03, 4.815, 4.492], [2.989, 2.811, 14.391], [5.332, 13.127, 12.322], [3.258, 4.046, 6.441], [2.104, 7.93, 5.367], [11.812, 6.954, 4.488], [3.883, 8.289, 1.774], [1.364, 5.434, 1.279], [10.044, 11.708, 11.676], [1.318, 12.258, 6.742], [5.651, 3.828, 9.429], [3.804, 2.594, 3.398], [0.108, 1.248, 5.437], [10.859, 10.575, 2.351], [1.944, 2.835, 9.97], [8.8, 5.735, 8.464], [13.427, 9.809, 5.244]], "Te": [[0.528, 12.81, 10.752], [10.163, 12.624, 5.869], [14.507, 6.491, 8.219], [13.052, 10.152, 9.031], [9.764, 8.37, 14.145], [14.555, 1.652, 12.945], [12.273, 1.136, 9.548], [12.446, 6.658, 1.008], [4.308, 13.02, 4.654], [13.349, 12.853, 0.159], [11.32, 6.62, 11.229], [6.943, 10.476, 2.354], [8.194, 1.431, 7.829], [13.637, 9.536, 12.824], [7.135, 3.826, 4.889], [11.468, 3.274, 13.022], [9.64, 1.275, 4.088], [12.733, 2.443, 1.765], [8.662, 12.69, 0.005], [7.737, 7.848, 5.355], [11.794, 3.828, 7.31]]}}, "structure_relaxed_by_dft": {"cubic_cell_side_angstrom": 14.757, "positions_angstrom": {"Ge": [[8.884, 12.437, 2.659], [8.675, 1.058, 11.98], [6.521, 6.798, 12.237], [6.414, 5.958, 8.486], [3.735, 1.325, 1.419], [13.106, 7.168, 13.215], [3.374, 4.372, 8.861], [6.45, 12.175, 10.539], [8.188, 10.366, 11.007], [11.054, 11.33, 14.596], [3.529, 9.39, 4.097]], "Sb": [[0.298, 7.824, 1.993], [8.021, 2.377, 0.771], [13.267, 4.903, 10.605], [2.462, 10.541, 9.232], [12.96, 0.287, 12.172], [9.014, 8.182, 2.582], [6.437, 10.4, 5.199], [3.584, 5.904, 2.618], [1.037, 14.494, 8.463], [8.191, 4.714, 12.227], [11.146, 8.57, 8.275], [8.345, 14.04, 10.003], [0.371, 2.021, 4.067], [14.108, 3.61, 7.114], [4.855, 11.907, 8.394], [6.899, 14.454, 3.814], [3.527, 9.017, 11.425], [4.574, 10.782, 13.584], [3.632, 12.595, 1.77], [9.997, 0.574, 14.289], [12.05, 14.158, 2.1], [1.471, 8.694, 14.199], [7.617, 12.989, 6.265], [2.171, 6.687, 9.558], [13.562, 12.184, 6.6], [9.441, 4.865, 0.112], [14.057, 11.114, 2.536], [2.219, 14.508, 12.701], [5.403, 5.891, 5.954], [11.175, 3.628, 2.725], [3.974, 1.183, 10.872], [5.953, 8.162, 10.018], [7.367, 9.137, 13.282], [6.566, 2.467, 13.011], [5.419, 1.751, 5.332], [10.452, 5.41, 4.987], [5.077, 4.614, 0.432], [10.674, 12.318, 9.262], [8.796, 10.226, 8.404], [10.128, 2.802, 10.518], [3.46, 8.31, 7.531], [10.66, 1.124, 6.691], [3.892, 14.623, 8.326], [11.115, 9.305, 5.438]], "Se": [[7.741, 6.005, 1.864], [5.549, 14.733, 0.89], [1.92, 14.57, 1.709], [1.915, 11.23, 3.465], [13.907, 13.417, 3.808], [0.099, 5.678, 12.502], [1.978, 11.288, 14.194], [4.421, 6.314, 13.336], [14.638, 4.493, 4.737], [3.061, 2.964, 14.585], [5.296, 13.035, 12.454], [3.393, 4.218, 6.488], [2.007, 7.946, 5.4], [12.324, 7.102, 4.597], [3.797, 8.366, 1.81], [1.306, 5.469, 1.441], [10.293, 11.387, 11.712], [1.374, 12.549, 6.751], [5.573, 4.048, 9.696], [3.904, 2.701, 3.367], [13.543, 1.111, 5.929], [11.14, 11.199, 2.427], [2.041, 2.714, 9.944], [8.684, 6.14, 8.844], [13.753, 10.006, 5.219]], "Te": [[0.536, 13.043, 10.942], [10.401, 13.037, 5.934], [14.419, 6.505, 8.297], [13.183, 10.449, 8.976], [9.87, 8.66, 14.336], [0.358, 1.86, 12.94], [12.296, 0.985, 9.459], [12.574, 6.91, 1.035], [4.586, 12.959, 4.493], [13.646, 12.977, 0.105], [11.209, 6.696, 11.505], [7.056, 10.357, 2.382], [7.992, 1.387, 8.146], [13.921, 9.57, 12.788], [7.286, 3.833, 5.297], [11.743, 3.008, 12.922], [9.731, 1.561, 3.947], [13.411, 2.115, 1.749], [8.593, 12.796, 14.718], [8.196, 7.861, 5.428], [11.326, 4.315, 7.45]]}}, "run_times": ["melt and quench on a learned NEP in LAMMPS, and an anneal on PET-MAD-S 1.6, 6 runs (99 to 101 atoms): 1,425 to 1,758 s each on 4 vCPUs (AMD EPYC).", "r²SCAN+rVV10 relaxation in VASP, 6 runs (99 to 101 atoms): 644 to 1,970 s each on 16 vCPUs (AMD EPYC, Intel Xeon).", "r²SCAN response to a field in VASP, 4 runs (99 to 101 atoms): 1,475 to 4,212 s each on 16 vCPUs (Intel Xeon).", "r²SCAN+rVV10 elastic constants in VASP, 6 runs (99 to 101 atoms): 595 to 1,639 s each on 16 vCPUs (Intel Xeon).", "HSE06 levels in VASP, 4 runs (99 to 101 atoms): 138 to 314 s each on 16 vCPUs (AMD EPYC, Intel Xeon).", "r²SCAN optical spectrum in VASP, 4 runs (99 to 101 atoms): 391 to 851 s each on 16 vCPUs (AMD EPYC, Intel Xeon).", "r²SCAN+rVV10 force constants in VASP, 3 runs (99 to 101 atoms): 591 to 693 s each on 16 vCPUs (AMD EPYC)."]}